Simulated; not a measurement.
{"formula": "TaB", "space_group": "Cmcm", "property": "relaxed structure and formation energy", "method": {"name": "r²SCAN", "program": "dft", "known_error": "On alloys and other crystals with few anions or none in our tests, it missed measured formation enthalpies by 0.05 eV per atom and volumes by 1.5% on average."}, "notes": ["A learned potential took the relaxation's first steps, and DFT finished it. No distortion of lower symmetry was looked for, except any that an order of spins or orbitals brings, so the crystal may be unstable against one.", "The values with spin–orbit coupling rest on a further run, with no atom moved. All the others leave it out.", "The hull is built from a list of measured and predicted phases of these elements, in the same method. Most of those were relaxed by a learned potential and then loosely by DFT, which in a few left the potential's cell as it was.", "In our tests the cohesive energies of 22 transition metals missed by 0.4 eV per atom on average, and a compound carries its elements' errors in proportion.", "The states at the Fermi level are averaged over about 0.1 eV.", "The formation energy is relative to bcc Ta and α-rhombohedral B.", "Our list of phases has no other structure of this formula, so none was compared."], "values": {"formation_energy_eV_per_atom": -0.885, "energy_above_hull_meV_per_atom": 0, "cohesive_energy_eV_per_atom": 7.96, "band_gap_eV": 0.0, "states_at_fermi_level_per_eV_per_atom": 0.2, "unenhanced_sommerfeld_coefficient_mJ_per_K2_per_mol_of_atoms": 0.48, "density_g_per_cm3": 14.18, "volume_Å3_per_atom": 11.23, "magnetic_order": "none", "formation_energy_with_spin_orbit_eV_per_atom": -0.892, "band_gap_with_spin_orbit_eV": 0.0, "states_at_fermi_level_with_spin_orbit_per_eV_per_atom": 0.19, "dimensions_of_bonding": 3, "is_polar": false, "nearest_neighbours_Å": {"B–B": 1.89, "Ta–B": 2.39}, "neighbours": {"Ta": "7 B (4 at 2.39, 2 at 2.42 and 1 at 2.56 Å) and 10 Ta at 2.91 to 3.28 Å", "B": "2 B at 1.89 Å (113° apart) and 7 Ta (4 at 2.39, 2 at 2.42 and 1 at 2.56 Å)"}, "lowest_mixture_of_other_formulas": [{"formula": "Ta5B6", "space_group": "Cmmm", "share_of_atoms": 0.688, "formation_energy_eV_per_atom": -0.849, "structure_is_from": "the Materials Project"}, {"formula": "Ta3B2", "space_group": "P4/mbm", "share_of_atoms": 0.312, "formation_energy_eV_per_atom": -0.741, "structure_is_from": "the Materials Project"}], "energy_above_that_mixture_meV_per_atom": -69}, "measured": ["Measured at an unlisted temperature: a = 3.276 Å, b = 8.669 Å and c = 3.157 Å (Schob and Parthé, Acta Crystallographica, 1965; COD 2310099). The relaxed volume is 0.2% larger. In the measured cell, the relaxed fractional coordinates put every atom within 0.01 Å of its measured place.", "The measured hardness is 30.7 GPa, under a load of 0.49 N (quoted by Akopov, thesis, 2018).", "Measured: band gap 0 eV (a metal, no gap).", "Measured: density 14.19 g/cm³ (orthorhombic, theoretical density from lattice).", "Measured: density 14.2 g/cm³ (orthorhombic, 298 K).", "Measured: density 14 g/cm³ (ceramic, bulk density).", "Measured: volume 11.21 Å³/atom (diffraction)."], "structure": {"cell": {"a": 3.279, "b": 8.683, "c": 3.155}, "sites": [["Ta", "4c", 0, 0.1455, 0.25], ["B", "4c", 0, 0.44, 0.25]], "relaxed_in": "r²SCAN", "before_relaxation": {"source": "a measured one from the Crystallography Open Database", "space_group": "Cmcm", "cell": {"a": 3.276, "b": 8.669, "c": 3.157}, "sites": [["Ta", "4c", 0, 0.146, 0.25], ["B", "4c", 0, 0.44, 0.25]]}}, "notes_on_the_results": {"notes": ["The relaxed crystal is itself among the listed phases, one from the Materials Project, and the Materials Project or the COD lists a sample in its space group.", "No lower state came from starting with parallel spins."]}, "run_times": {"relaxation_and_ground_state": ["r²SCAN single point, 4 runs (4 atoms): from 2 s (672 k-points, light settings) to 20 s (672 k-points, spin-polarised, light settings) on 4 vCPUs (AMD EPYC), summing to 30 s.", "r²SCAN relaxation (4 atoms, 864 k-points, 6 steps): 13 s on 4 vCPUs (AMD EPYC).", "r²SCAN relaxation (4 atoms, 4,480 k-points, 6 steps): 17 s on 16 vCPUs (AMD EPYC).", "r²SCAN single point with band energies (4 atoms, 972 k-points, bands at 704 k-points): 8 s on 4 vCPUs (AMD EPYC).", "r²SCAN single point with density of states (4 atoms, 4,000 k-points): 12 s on 4 vCPUs (AMD EPYC).", "r²SCAN+SOC single point with density of states (4 atoms, 4,000 k-points): 27 s on 16 vCPUs (AMD EPYC).", "Together these used 16 vCPU-minutes."]}}